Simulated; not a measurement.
{"formula": "WSe2", "space_group": "P-6m2", "property": "Seebeck coefficient against doping and temperature", "of": {"carriers": "holes"}, "method": {"name": "Boltzmann equation at a constant relaxation time, on r²SCAN's bands with spin–orbit coupling and without rVV10", "program": "The DFT code and BoltzTraP2 26.3.1", "known_error": "In our only tests with gaps over 1 eV in r²SCAN, on three oxides and TiCoSb, whose gaps reach 2.2 eV, it fell short of all 14 measured coefficients, typically by a third. Our checks add no k-points between the lines that a note describes, so a value can occasionally be off by several times what they show, above all where many bands cross near an edge, as in a supercell."}, "notes": ["Each mass is that of one parabolic band with as many holes and the same conductivity or Seebeck coefficient. Those are of the holes alone, and count the undoped crystal's own among them.", "The values without an axis are for grains of all orientations side by side.", "While one sign of carrier conducts, the coefficient depends on how the relaxation time changes with energy, and not on its length. The second set of values has scattering in proportion to the density of states, which in doped crystals missed measurements by more, nearly always falling short, and sometimes had the wrong sign.", "The highest power factor is sought among the dopings of 10¹⁷ to 10²¹ per cm³ that give the coefficient the carriers' own sign, and leave the Fermi level within 0.5 eV of the gap.", "Doping only moves the Fermi level in the static crystal's bands, which is crude at 10²¹ per cm³. Phonon drag and polarons are left out, and whether the crystal can be so doped or so heated isn't calculated.", "The remaining notes are on the crystal's structure and ground state.", "The gap in r²SCAN+rVV10 is typically 20 to 30% too narrow, by our tests."], "caution": "Some of these results are doubtful; see the notes after them.", "structure": {"cell": {"a": 3.299, "c": 20.329}, "sites": [["W", "1a", 0, 0, 0], ["W", "2h", "1/3", "2/3", 0.3234], ["Se", "2g", 0, 0, 0.2415], ["Se", "2g", 0, 0, 0.4053], ["Se", "2h", "1/3", "2/3", 0.0819]], "relaxed_in": "r²SCAN+rVV10", "starting_structure": "a calculated one from the Alexandria database"}, "values": {"net_doping_per_cm3": [1e+18, 1e+19, 1e+20, 1e+21], "seebeck_coefficient_microvolt_per_K": {"300 K": [517, 323, 157, 39], "600 K": [623, 426, 235, 73], "900 K": [619, 476, 281, 105]}, "seebeck_coefficient_with_scattering_by_density_of_states_microvolt_per_K": {"300 K": [439, 247, 101, 20], "600 K": [554, 358, 178, 40], "900 K": [583, 415, 225, 60]}, "seebeck_coefficient_by_axis_microvolt_per_K": {"a": {"300 K": [533, 339, 166, 35], "600 K": [629, 431, 237, 70], "900 K": [628, 476, 280, 103]}, "c": {"300 K": [436, 239, 60, 82], "600 K": [560, 365, 201, 108], "900 K": [517, 468, 289, 128]}}, "conductivity_over_relaxation_time_1e18_per_ohm_m_s": {"300 K": [0.031, 0.31, 3.1, 30], "600 K": [0.031, 0.31, 3.1, 29], "900 K": [0.032, 0.3, 3.0, 27]}, "conductivity_over_relaxation_time_by_axis_1e18_per_ohm_m_s": {"a": {"300 K": [0.039, 0.39, 4.3, 42], "600 K": [0.043, 0.43, 4.4, 40], "900 K": [0.045, 0.42, 4.2, 38]}, "c": {"300 K": [0.015, 0.14, 0.77, 7.6], "600 K": [0.0079, 0.077, 0.61, 7.2], "900 K": [0.0073, 0.065, 0.61, 6.7]}}, "undoped_seebeck_coefficient_microvolt_per_K": {"600 K": -195, "900 K": -115}, "undoped_seebeck_coefficient_with_scattering_by_density_of_states_microvolt_per_K": {"600 K": 87, "900 K": 120}, "undoped_seebeck_coefficient_by_axis_microvolt_per_K": {"a": {"600 K": -84, "900 K": -47}, "c": {"600 K": -709, "900 K": -500}}, "undoped_conductivity_over_relaxation_time_1e18_per_ohm_m_s": {"600 K": 0.00015, "900 K": 0.011}, "undoped_conductivity_over_relaxation_time_by_axis_1e18_per_ohm_m_s": {"a": {"600 K": 0.00018, "900 K": 0.014}, "c": {"600 K": 8e-05, "900 K": 0.0051}}, "undoped_carriers_of_each_sign_per_cm3": {"600 K": 2000000000000000.0, "900 K": 1.7e+17}, "fermi_level_below_the_valence_band_top_eV": {"300 K": [-0.08, -0.02, 0.06, 0.27], "600 K": [-0.23, -0.11, 0.02, 0.26], "900 K": [-0.4, -0.22, -0.03, 0.24]}, "conductivity_mass_in_electron_masses": {"300 K": [0.91, 0.91, 0.9, 0.92], "600 K": [0.9, 0.9, 0.9, 0.97], "900 K": [0.93, 0.93, 0.93, 1.0]}, "seebeck_mass_in_electron_masses": {"300 K": [1.2, 1.2, 1.4, 1.3], "600 K": [1.4, 1.4, 1.4, 1.3], "900 K": [1.4, 1.4, 1.4, 1.3]}, "highest_power_factor_over_relaxation_time_1e10_W_per_m_K2_s": {"300 K": 8.5, "600 K": 21, "900 K": 34}, "doping_at_that_power_factor_per_cm3": {"300 K": 2e+20, "600 K": 3e+20, "900 K": 5e+20}, "seebeck_coefficient_at_that_power_factor_microvolt_per_K": {"300 K": 115, "600 K": 147, "900 K": 158}, "gap_of_these_bands_eV": 1.13}, "ground_state": {"method": "r²SCAN+rVV10", "program": "dft", "energy_above_hull_meV_per_atom": 9, "magnetic_order": "none"}, "notes_on_the_results": {"notes": ["The undoped crystal's own electrons and holes change the coefficient by 10 μV/K or more up to 10¹⁸ per cm³ at 900 K, and the second set's often at heavier doping and lower temperature too. Those values hang on the gap, and on giving electrons and holes the same relaxation time. r²SCAN usually makes a gap too narrow. HSE06 gives these bands a gap of 1.46 eV.", "The bands have a gap of 1.13 eV, against a gap of 1.23 eV without spin–orbit coupling.", "The sums count the calculated bands' states within 1.2 eV of the band edges, with BoltzTraP2's limit on the Fermi function's argument (fd._FD_XMAX) set to 60. For the second set, our script finds the mean squared velocity at each energy in bins of 0.005 meV, on up to eight randomly shifted k-meshes.", "BoltzTraP2 interpolated the bands from 416 k-points that symmetry leaves distinct, and misses further points near the edges by about 1 meV. The crystal's lattice planes lie up to 20.3 Å apart, so each k-point near a band edge was put on a line of 16 across the zone, at right angles to those planes. As a check, the sums were repeated with lines of half as many, and with a Fourier series that is smoother from one line to the next, each time with other random shifts. That changes the given tables of Seebeck coefficients and conductivities by 2% or less, with a coefficient's size taken as at least 86 μV/K and at most 500.", "The undoped values hang on the gap, and the coefficient above all on the assumption that electrons and holes have the same relaxation time. At 600 and 900 K the two sets disagree even in its sign, so the bands alone don't settle it. At 600 K they hold only for a perfect crystal, since a real one's defects can outnumber so few carriers. At 300 K so few carriers cross the gap that they aren't given.", "The remaining notes are on the crystal's structure and ground state.", "The crystal lies 9 meV per atom above another structure of this formula, a measured one (COD 9012193) in space group P6_3/mmc."]}, "run_times": {"this_property": ["r²SCAN single point, 2 runs (9 atoms): 9 s (98 k-points) and 14 s (242 k-points) on 4 vCPUs (AMD EPYC).", "r²SCAN single point with band energies, 3 runs (9 atoms, 98 k-points): from 12 s (bands at 14 k-points) to 22 s (bands at 53 k-points) on 4 vCPUs (AMD EPYC), summing to 50 s.", "r²SCAN+SOC single point with band energies, 3 runs (9 atoms, 98 k-points): from 14 s (bands at 27 k-points) to 32 s (bands at 94 k-points) on 16 vCPUs (AMD EPYC), summing to 62 s.", "r²SCAN+SOC single point with band energies, 2 runs (9 atoms, 98 k-points): 8.7 min (bands at 154 k-points) and 13 min (bands at 155 k-points) on 4 vCPUs (Intel Xeon).", "BoltzTraP2, band interpolation and Boltzmann transport, 3 runs (9 atoms, 20 bands): from 32 s (232 irreducible k-points) to 84 s (416 irreducible k-points) on 4 vCPUs (AMD EPYC), summing to 3.1 min.", "Together these used 2.0 vCPU-hours."]}}